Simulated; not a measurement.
{"formula": "Ca2MgMnSe4", "space_group": "P2/m", "property": "lattice thermal conductivity", "of": {"temperature_K": 300}, "method": {"name": "the phonons' Boltzmann equation with three-phonon, four-phonon and isotope scattering but none by spins, and wave-like tunnelling between branches, on forces from r²SCAN", "program": "The DFT code, phono3py 4.13 and FourPhonon 1.3, with our own scripts for the force constants", "known_error": "In our test of r²SCAN near 300 K on 44 crystals that are bonded in three dimensions, it lay typically 13% above single crystals' measured values and 50% above polycrystals', and one in ten was off by a factor of 2. None of those was a metal or a magnet, or held hydrogen."}, "notes": ["Ca and Mg are ordered here on sites with like surroundings, over which a real sample may mix them at random. The conductivity is the ordered model's. Scattering by disorder is left out, so the disordered alloy's may be several times lower, above all where it mixes unlike masses.", "The conductivity is a mean over directions, for the perfect lattice as it is at 0 K, whether or not that survives to this temperature.", "The force constants were fitted to the forces in 86 randomly displaced supercells, with Born charges found by perturbation theory with PBEsol+U, on the crystal as relaxed in that, with a U of 3.9 eV on Mn.", "The forces are those of the antiferromagnetic state that was calculated, at 0 K. Heat that the spins carry is left out, and so is their scattering of phonons. That scattering would lower the lattice's part, above all where the spins are disordered. In our test at 300 K, MnF₂, MnO and MnTe, and NiO and Fe₂O₃ with a U, came out at 0.7 to 1.4 times their measured conductivities, but Cr₂O₃ at 3.4 times.", "The strongest bonds set the cubic forces' share, which says little of a loosely held atom.", "The carriers' medians are weighted by the heat that each mode carries, and that of the free path needn't be the product of the other two. These medians follow whichever modes still carry the heat, so more scattering can raise them.", "Branches are counted from the lowest at each wavevector.", "The phonons' mesh has 1,377 wavevectors, and a listed mode's share of the heat is that of all its equivalent wavevectors together. The modes nearest Γ also stand for the longer waves that the mesh misses, so their shares, and those of the lowest frequencies, depend on the mesh. The four-phonon rates are sampled at random, so the lifetime and share of a mode that is scattered mostly that way can be far off.", "Tunnelling between branches is in the conductivity, and is left out of the shares of the heat and of the medians.", "An element's sites are numbered in the order in which the structure lists them.", "The heat capacity and the diffusivity too are the vibrations' alone.", "Wavevectors q are in the reciprocal axes of the conventional cell.", "The remaining notes are on the crystal's structure and ground state.", "r²SCAN can choose the wrong magnetic order, or give one to a crystal that really has none."], "caution": "The crystal's structure or ground state is in some doubt; see the notes after the results.", "values": {"conductivity_W_per_m_K": 3.4, "conductivity_by_axis_W_per_m_K": {"a": 3.7, "b": 3.1, "c": 3.4}, "isotopically_pure_conductivity_W_per_m_K": 3.4, "conductivity_in_100_nm_grains_W_per_m_K": 2.6, "conductivity_by_axis_within_one_100_nm_grain_W_per_m_K": {"a": 2.5, "b": 2.6, "c": 2.5}, "frequency_below_which_heat_is_carried_in_100_nm_grains_cm-1": {"50%": 82, "90%": 158}, "percent_of_heat_by_the_lowest_three_branches_in_100_nm_grains": 54, "lattice_thermal_diffusivity_mm2_per_s": 2.0, "isochoric_heat_capacity_MJ_per_m3_K": 1.71, "heat_carriers": {"median_free_path_nm": 13, "median_speed_km_per_s": 2.4, "median_lifetime_ps": 5.2, "percent_of_heat_capacity_that_carries_half_the_heat": 2.2}, "frequency_below_which_heat_is_carried_cm-1": {"50%": 67, "90%": 148}, "percent_of_heat_by_frequency_cm-1": {"0 to 25": 12, "25 to 50": 23, "50 to 75": 22, "75 to 100": 16, "100 to 125": 10, "125 to 150": 8, "150 to 175": 3, "175 to 200": 1, "200 to 225": 2, "over 225": 4}, "percent_of_heat_by_branch": {"1": 28, "2": 16, "3": 21, "4": 4, "5": 3, "6": 3, "7 to 24": 25}, "modes_that_carry_the_most_heat": [{"branch": 3, "at": "q = (1/9, 0, 0)", "equivalent_wavevectors": 2, "frequency_cm-1": 28, "speed_km_per_s": 4.9, "lifetime_ps": 75, "percent_of_heat": 3.6}, {"branch": 1, "at": "q = (1/9, 0, −1/9)", "equivalent_wavevectors": 2, "frequency_cm-1": 18, "speed_km_per_s": 2.7, "lifetime_ps": 230, "percent_of_heat": 3.4}, {"branch": 2, "at": "q = (1/9, 0, −1/9)", "equivalent_wavevectors": 2, "frequency_cm-1": 18, "speed_km_per_s": 2.7, "lifetime_ps": 210, "percent_of_heat": 3.2}, {"branch": 3, "at": "q = (0, 0, 1/9)", "equivalent_wavevectors": 2, "frequency_cm-1": 28, "speed_km_per_s": 4.9, "lifetime_ps": 50, "percent_of_heat": 2.4}, {"branch": 1, "at": "q = (1/9, 0, 1/9)", "equivalent_wavevectors": 2, "frequency_cm-1": 26, "speed_km_per_s": 2.8, "lifetime_ps": 120, "percent_of_heat": 1.4}, {"branch": 1, "at": "q = (1/9, 1/17, 0)", "equivalent_wavevectors": 4, "frequency_cm-1": 21, "speed_km_per_s": 2.8, "lifetime_ps": 46, "percent_of_heat": 1.1}, {"branch": 2, "at": "q = (1/9, 2/17, 1/9)", "equivalent_wavevectors": 4, "frequency_cm-1": 37, "speed_km_per_s": 2.4, "lifetime_ps": 72, "percent_of_heat": 1.0}, {"branch": 3, "at": "q = (1/9, 1/17, −1/9)", "equivalent_wavevectors": 4, "frequency_cm-1": 40, "speed_km_per_s": 4.8, "lifetime_ps": 11, "percent_of_heat": 0.8}], "heat_capacity_weighted_anharmonic_linewidth_percent_of_frequency": 2.4, "cubic_forces_at_classical_thermal_displacements_percent_of_harmonic": 20, "four_phonon_percent_of_heat_carrying_phonons_scattering": 17, "tunnelling_percent_of_conductivity": 9}, "structure": {"cell": {"a": 6.968, "b": 4.032, "c": 6.986, "beta": 109.55}, "sites": [["Ca", "1a", 0, 0, 0], ["Ca", "1f", 0, 0.5, 0.5], ["Mg", "1e", 0.5, 0.5, 0], ["Mn", "1g", 0.5, 0, 0.5], ["Se", "2m", 0.2706, 0, 0.7565], ["Se", "2n", 0.2716, 0.5, 0.2579]], "relaxed_in": "r²SCAN", "starting_structure": "a calculated one from the Alexandria database"}, "ground_state": {"method": "r²SCAN", "program": "dft", "energy_above_hull_meV_per_atom": 43, "magnetic_order": "antiferromagnetic"}, "notes_on_the_results": {"notes": ["The conductivity would be 23% higher without four-phonon scattering, and 1% higher in the relaxation-time approximation.", "Our own correction for the longest sound waves, which phono3py's mesh samples poorly, gives 8% of the conductivity.", "The grains' walls are taken to scatter every phonon. The conductivity in grains includes 0.30 W/(m K) of tunnelling, which was calculated again with the walls' scattering added to the modes' widths. The values by axis within one grain include tunnelling.", "Tunnelling isn't calculated again for the mean values without four-phonon scattering and with one isotope of each element, but is held at 0.30 W/(m K).", "By the fitted force constants, the lowest optical mode at Γ is 82 cm⁻¹, moving the atoms mostly along b, with 48% of its kinetic energy on Se (33% on Se1 and 15% on Se2), 34% on Mn and 12% on Ca; and the lowest mode of the waves that double the cell, at q = (1/2, 0, 1/2), is 63 cm⁻¹, moving the atoms mostly along b, with 52% of its kinetic energy on Se (51% on Se2), 37% on Mn and 11% on Ca (11% on Ca1). A mode can be low because its atoms are heavy, so these shares needn't show which atom is held most loosely.", "A separate calculation of its harmonic spectrum, by frozen waves, found no imaginary mode at its own wavevectors.", "The remaining notes are on the crystal's structure and ground state.", "Without a U, the gap in r²SCAN of a compound with moments on an open d shell can be several times too narrow."]}, "run_times": {"this_property": ["Drawing of randomly displaced supercells: 2 s on 4 vCPUs (AMD EPYC).", "r²SCAN single point, 90 runs (spin-polarised): from 17 s (48 atoms, 4 k-points) to 2.6 min (80 atoms, 2×2×2 k-mesh) on 16 vCPUs (AMD EPYC), summing to 78 min.", "PBEsol+U single point (16 atoms, 30 k-points, spin-polarised): 15 s on 4 vCPUs (AMD EPYC).", "PBEsol+U single point (16 atoms, 120 k-points, spin-polarised): 16 s on 16 vCPUs (AMD EPYC).", "PBEsol+U relaxation (16 atoms, 30 k-points, spin-polarised, 5 steps): 12 s on 16 vCPUs (AMD EPYC).", "PBEsol+U single point with band energies, 3 runs (16 atoms, 120 k-points, spin-polarised): from 15 s (bands at 11 k-points) to 36 s (bands at 84 k-points) on 16 vCPUs (AMD EPYC), summing to 75 s.", "PBEsol+U DFPT permittivity and Born charges with their ground state (16 atoms, 40 k-points, further k-points of its own for the field's response, spin-polarised): 60 s on 16 vCPUs (AMD EPYC).", "phono3py and FourPhonon, phonon Boltzmann transport with three-phonon scattering and randomly sampled four-phonon processes, after a fit of force constants to given forces (8 atoms, 1,377 three-phonon q-points): 6.0 min on 16 vCPUs (AMD EPYC).", "Together these used 23 vCPU-hours."]}}